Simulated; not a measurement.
{"formula": "Cr4O2SeS", "space_group": "Pm", "property": "band gap", "method": {"name": "HSE06, without phonons or spin–orbit coupling", "program": "dft", "known_error": "In our tests on 44 magnetic insulators of 3d metals, HSE06 missed the measured gap, mostly an edge of absorption, by 0.7 eV on average, and was usually too wide."}, "notes": ["Whether the gap is direct is judged in the zone of the magnetic cell, which is twice as large as the crystal's primitive cell and folds its bands.", "The remaining notes are on the crystal's structure and ground state.", "r²SCAN can choose the wrong magnetic order, or give one to a crystal that really has none.", "r²SCAN puts the magnetic metals Cr, Fe and Co too low in energy beside many of their compounds, so this crystal's energy above the hull may be too high."], "structure": {"cell": {"a": 3.296, "b": 6.18, "c": 5.973, "beta": 104.03}, "sites": [["Cr", "1a", 0, 0, 0], ["Cr", "1b", 0.3632, 0.5, 0.8458], ["Cr", "2c", 0.6787, 0.2546, 0.4116], ["O", "1a", 0.5979, 0, 0.2042], ["O", "1b", 0.7625, 0.5, 0.6315], ["Se", "1a", 0.3524, 0, 0.6696], ["S", "1b", 0.9935, 0.5, 0.16]], "relaxed_in": "r²SCAN", "starting_structure": "a calculated one from the Open Quantum Materials Database"}, "values": {"band_gap_eV": 2.0, "gap_type": "indirect", "least_direct_gap_eV": 2.1}, "ground_state": {"method": "r²SCAN", "program": "dft", "energy_above_hull_meV_per_atom": 161, "band_gap_eV": 0.67, "magnetic_order": "antiferromagnetic"}, "notes_on_the_results": {"notes": ["The remaining notes are on the crystal's structure and ground state.", "The crystal's relaxation began in space group Amm2 with 8 atoms in the primitive cell, and didn't keep that symmetry."]}, "run_times": {"this_property": ["HSE06 single point with band energies (16 atoms, 36 k-points, bands at 11 k-points, spin-polarised): 63 s on 16 vCPUs (AMD EPYC)."]}}